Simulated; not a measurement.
{"formula": "CuInSe2", "space_group": "P-4m2", "property": "Seebeck coefficient against doping and temperature", "of": {"carriers": "holes"}, "method": {"name": "Boltzmann equation at a constant relaxation time, on r²SCAN's bands with spin–orbit coupling and without rVV10", "program": "The DFT code and BoltzTraP2 26.3.1", "known_error": "In our tests on six undoped semimetals at 300 K, it had the wrong sign in four, and missed the measured coefficients by 9 to 177 μV/K. In later tests with the DFT code on ScAs and WSi₂, whose bands overlap by over 1 eV, it had the right signs, and missed their small coefficients by up to 7 μV/K. In our tests on 18 doped crystals with gaps under 1 eV in r²SCAN, it missed 76 measured coefficients by 24 μV/K in the median, and nine in ten by under 100."}, "notes": ["BoltzTraP2 interpolated the bands from 208 k-points that symmetry leaves distinct, and misses further points near the edges by about 2 meV.", "The undoped values hang on the gap, and the coefficient above all on the assumption that electrons and holes have the same relaxation time.", "Each mass is that of one parabolic band with as many holes and the same conductivity or Seebeck coefficient. Those are of the holes alone, and count the undoped crystal's own among them.", "The values without an axis are for grains of all orientations side by side.", "While one sign of carrier conducts, the coefficient depends on how the relaxation time changes with energy, and not on its length. The second set of values has scattering in proportion to the density of states, which in doped crystals missed measurements by more, nearly always falling short, and sometimes had the wrong sign.", "Doping only moves the Fermi level in the static crystal's bands, which is crude at 10²¹ per cm³. Phonon drag and polarons are left out, and whether the crystal can be so doped or so heated isn't calculated.", "The remaining notes are on the crystal's structure and ground state.", "r²SCAN+rVV10 puts Cu's and Ag's filled d levels too high, so such a compound's gap is typically 0.6 to 1.1 eV too narrow, and can close."], "caution": "Some of these results are doubtful; see the notes after them.", "values": {"net_doping_per_cm3": [1e+18, 1e+19, 1e+20, 1e+21], "seebeck_coefficient_microvolt_per_K": {"300 K": [-41, 191, 169, 63], "600 K": [-55, 42, 245, 116], "900 K": [-52, -13, 228, 157]}, "seebeck_coefficient_with_scattering_by_density_of_states_microvolt_per_K": {"300 K": [-35, -110, -152, 33], "600 K": [-23, -41, -131, 8], "900 K": [-23, -29, -81, -82]}, "seebeck_coefficient_by_axis_microvolt_per_K": {"a": {"300 K": [-35, 198, 170, 65], "600 K": [-49, 53, 249, 120], "900 K": [-45, -2, 240, 163]}, "c": {"300 K": [-51, 176, 168, 60], "600 K": [-65, 20, 235, 108], "900 K": [-64, -32, 202, 143]}}, "conductivity_over_relaxation_time_1e18_per_ohm_m_s": {"300 K": [0.39, 0.44, 3.1, 30], "600 K": [1.3, 1.1, 3.2, 29], "900 K": [2.8, 2.5, 3.6, 27]}, "conductivity_over_relaxation_time_by_axis_1e18_per_ohm_m_s": {"a": {"300 K": [0.37, 0.44, 3.2, 31], "600 K": [1.3, 1.1, 3.3, 31], "900 K": [2.7, 2.5, 3.8, 29]}, "c": {"300 K": [0.41, 0.43, 2.9, 27], "600 K": [1.4, 1.2, 3.0, 26], "900 K": [2.9, 2.6, 3.4, 23]}}, "undoped_seebeck_coefficient_microvolt_per_K": {"300 K": -70, "600 K": -63, "900 K": -55}, "undoped_seebeck_coefficient_with_scattering_by_density_of_states_microvolt_per_K": {"300 K": -21, "600 K": -21, "900 K": -22}, "undoped_seebeck_coefficient_by_axis_microvolt_per_K": {"a": {"300 K": -67, "600 K": -58, "900 K": -49}, "c": {"300 K": -75, "600 K": -72, "900 K": -67}}, "undoped_conductivity_over_relaxation_time_1e18_per_ohm_m_s": {"300 K": 0.46, "600 K": 1.4, "900 K": 2.8}, "undoped_conductivity_over_relaxation_time_by_axis_1e18_per_ohm_m_s": {"a": {"300 K": 0.44, "600 K": 1.3, "900 K": 2.7}, "c": {"300 K": 0.49, "600 K": 1.5, "900 K": 3.0}}, "undoped_carriers_of_each_sign_per_cm3": {"300 K": 8.8e+17, "600 K": 4.6e+18, "900 K": 1.3e+19}, "fermi_level_below_the_valence_band_top_eV": {"300 K": [-0.08, -0.03, 0.05, 0.21], "600 K": [-0.16, -0.11, 0.0, 0.19], "900 K": [-0.23, -0.2, -0.07, 0.16]}, "conductivity_mass_in_electron_masses": {"300 K": [0.9, 0.9, 0.92, 0.94], "600 K": [0.93, 0.93, 0.94, 0.97], "900 K": [0.97, 0.98, 0.98, 1.0]}, "seebeck_mass_in_electron_masses": {"300 K": [1.4, 1.4, 1.6, 2.2], "600 K": [1.8, 1.8, 1.9, 2.2], "900 K": [2.0, 2.0, 2.1, 2.2]}, "highest_power_factor_over_relaxation_time_1e10_W_per_m_K2_s": {"300 K": 13, "600 K": 39, "900 K": 68}, "doping_at_that_power_factor_per_cm3": {"300 K": 6e+20, "600 K": 9e+20, "900 K": 1e+21}, "seebeck_coefficient_at_that_power_factor_microvolt_per_K": {"300 K": 87, "600 K": 120, "900 K": 157}, "with_a_coefficient_of_at_least_100_microvolt_per_K": {"highest_power_factor_over_relaxation_time_1e10_W_per_m_K2_s": {"300 K": 13}, "doping_at_that_power_factor_per_cm3": {"300 K": 4e+20}, "seebeck_coefficient_at_that_power_factor_microvolt_per_K": {"300 K": 101}}, "gap_of_these_bands_eV": 0.01}, "structure": {"cell": {"a": 4.104, "c": 5.751}, "sites": [["Cu", "1a", 0, 0, 0], ["In", "1c", 0.5, 0.5, 0.5], ["Se", "2g", 0, 0.5, 0.2197]], "relaxed_in": "r²SCAN+rVV10", "starting_structure": "a calculated one from the Alexandria database"}, "ground_state": {"method": "r²SCAN+rVV10", "program": "dft", "energy_above_hull_meV_per_atom": 0, "magnetic_order": "none"}, "notes_on_the_results": {"notes": ["The undoped crystal's own electrons and holes change the coefficient by 10 μV/K or more up to 10¹⁹ per cm³ at 300 K, up to 10²⁰ at 600 K and up to 10²⁰ at 900 K, and the second set's often at heavier doping and lower temperature too. Those values, of which some even have their sign reversed, hang on the gap, and on giving electrons and holes the same relaxation time. r²SCAN usually makes a gap too narrow.", "The bands have next to no gap or overlap, against a gap or overlap of under 0.05 eV without spin–orbit coupling. A narrow gap or an overlap can change much with the method, and these results with it.", "Within 0.3 eV of their top, the valence bands have maxima at Γ (one valley), at Γ (one valley, 0.03 eV lower) and at Γ (one valley, 0.12 eV lower).", "If the real crystal has a gap, even HSE06 may leave it too narrow or closed, since the structure was relaxed without one, which can move the bonds that set it.", "The highest power factor is sought among the dopings of 10¹⁷ to 10²¹ per cm³ that give the coefficient the carriers' own sign, and leave the Fermi level within 0.5 eV of the gap. At 900 K it is still rising at one of those limits. At 300 K its coefficient is under 100 μV/K in size, so the carriers' own conduction of heat would leave a poor thermoelectric."]}, "run_times": {"this_property": ["r²SCAN single point, 2 runs (4 atoms): 5 s (96 k-points) and 19 s (2,048 k-points) on 4 vCPUs (AMD EPYC).", "r²SCAN single point with band energies, 2 runs (4 atoms, 490 k-points): 8 s (bands at 3 k-points) and 15 s (bands at 205 k-points) on 4 vCPUs (AMD EPYC).", "r²SCAN single point with band energies (4 atoms, 490 k-points, bands at 655 k-points): 10 s on 16 vCPUs (AMD EPYC).", "r²SCAN+SOC single point with band energies, 3 runs (4 atoms, 490 k-points): from 12 s (bands at 50 k-points) to 15 s (bands at 90 k-points) on 16 vCPUs (AMD EPYC), summing to 41 s.", "r²SCAN+SOC single point with band energies (4 atoms, 490 k-points, bands at 12 k-points): 27 s on 4 vCPUs (AMD EPYC).", "BoltzTraP2, band interpolation and Boltzmann transport (4 atoms, 8 bands, 208 irreducible k-points): 13 s on 4 vCPUs (Intel Xeon).", "BoltzTraP2, band interpolation and search for valleys (4 atoms, 8 bands, 208 irreducible k-points): 16 s on 4 vCPUs (Intel Xeon).", "Together these used 20 vCPU-minutes."]}}